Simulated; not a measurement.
{"formula": "Sr2Au6Al", "space_group": "Fm-3m", "property": "Bader charges", "method": {"name": "r²SCAN, with Bader's analysis of the density", "program": "our DFT code", "known_error": "In our tests on over 100 crystals, our DFT code's and VASP's mean charges of an element differed by 0.01 e in the median, and by about 0.3 e at most, in perchlorates, where our DFT code's match a calculation with all the electrons."}, "notes": ["A Bader charge is not an oxidation state: in a salt it's usually smaller, and in an alloy it also counts how the atoms share the space.", "Our own script averages the atoms' charges, and gives any maximum of the density on a bond between two like atoms of a non-metal or metalloid to those atoms.", "Electrons between the atoms, as in an electride, count as an atom's unless the density has a maximum there.", "The values leave out spin–orbit coupling."], "structure": {"cell": {"a": 9.286}, "sites": [["Sr", "8c", 0.25, 0.25, 0.25], ["Au", "24e", 0.2759, 0, 0], ["Al", "4a", 0, 0, 0]], "relaxed_in": "r²SCAN", "starting_structure": "a calculated one from the Alexandria database"}, "values": {"mean_charges_e": {"Sr": 1.48, "Au": -0.83, "Al": 2.02}, "mean_basin_volumes_Å3": {"Sr": 17.8, "Au": 26.4, "Al": 6.1}}, "ground_state": {"method": "r²SCAN", "program": "our DFT code", "energy_above_hull_meV_per_atom": 20, "magnetic_order": "none"}, "run_times": {"this_property": ["Our DFT code, r²SCAN single point with Bader charges (9 atoms, 432 k-points): 21 s on 4 vCPUs (AMD EPYC)."]}}